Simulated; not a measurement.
{"formula": "TmMn12", "space_group": "I-4m2", "property": "dilute substitutional solute", "of": {"solute": "Cr"}, "method": {"name": "r²SCAN supercell, relaxed in a fixed cell and corrected for its strain", "program": "our DFT code", "known_error": "In pure non-magnetic metals, plain r²SCAN missed 22 measured heats of solution by 0.13 eV on average and up to 0.5, 32 changes of volume by 0.6 Å³ and up to 3.8, with transition metals' the worst, and 18 bindings with a vacancy by 0.07 eV and up to 0.2, and all three heats at saturation were 0.3 to 0.7 eV too high; no compound was checked; no magnet was checked in this functional."}, "notes": ["One atom of Cr took the place of one of Mn or Tm in an antiferromagnetic supercell of 52 atoms that repeats every 10.0 Å, and the atoms were relaxed in the fixed cell. Each of four unlike sites was calculated.", "No site between the atoms was calculated. Each cell was relaxed again after the Cr had been pushed 0.3 Å off its place, so that no symmetry could hold it. That gained no more than 0.02 eV. A lower form may still have been missed. Zero-point motion and the entropy of vibrations are left out. The 4f electrons of Tm are held in the core, so their moments are left out, and their number can't change.", "An element's sites are numbered in the order in which the structure lists them.", "The remaining notes are on the crystal's structure and ground state.", "Tm is calculated as trivalent, with its 4f electrons held in the core, so their moment and levels are left out. Its PAW file is pslibrary's, regenerated with an added f projector that was set by agreement with VASP.", "A non-collinear magnetic order, of which none was calculated, may be lower.", "r²SCAN can give a metal moments that are too large, or that the real one lacks, and can choose the wrong order.", "r²SCAN's large moments on Mn made several metals' volumes over 5% too large in our tests."], "caution": "The crystal's structure or ground state is in some doubt; see the notes after the results.", "structure": {"cell": {"a": 9.02, "c": 5.023}, "sites": [["Tm", "2a", 0, 0, 0], ["Mn", "8h", 0.2465, 0.7465, 0.25], ["Mn", "8i", 0.222, 0, 0.5274], ["Mn", "8i", 0.3513, 0, 0.0354]], "relaxed_in": "r²SCAN", "starting_structure": "a calculated one from the Materials Project"}, "values": {"replaces": "Mn", "site": ["Mn", "8i", 0.222, 0, 0.5274], "heat_of_solution_from_its_element_eV": 0.09, "chemical_potential_of_the_replaced_atom_for_that_heat_from_its_element_eV": 0.0, "heat_of_solution_at_saturation_eV": 0.09, "change_of_volume_Å3_per_solute_atom": 0.5, "solute_moment_μB": 3.1}, "ground_state": {"method": "r²SCAN", "program": "our DFT code", "energy_above_hull_meV_per_atom": 3, "magnetic_order_without_4f_moments": "antiferromagnetic", "kind_of_order_is_decided_in_this_method": false}, "notes_on_the_results": {"notes": ["Its heat of solution on Mn2 is 0.09 eV, counted from antiferromagnetic bcc Cr (space group Im-3m). That is for the growth of the host that favours the solute most, with a chemical potential, counted from the element at 0 K, of 0.00 eV for Mn, in equilibrium with elemental Mn. The heat would be 0.21 eV on Mn1, 0.27 eV on Mn3 and 2.17 eV on Tm, in the growth that favours each. None of the compounds of Cr that were calculated would form first in that growth, so the heat at saturation is the same. The higher the heat at saturation, the less dissolves. r²SCAN puts the magnetic metal Cr too low in energy beside many of its compounds, so a heat that is counted from it may be some tenths of an eV too high, above all where the solute loses its moment.", "With the Cr on Mn2, relaxing moves the nearest atoms: 10 Mn by under 0.01 Å on average. The Cr ends 0.04 Å off the site, and as nearest neighbours has 10 Mn at 2.49 to 2.85 Å. By the cell's stress and the host's bulk modulus, each atom of Cr would swell the crystal by 0.5 Å³, or 3% of a mean atom's volume. The Cr has a moment of 3.13 μB. A real solute's may fluctuate or be screened, which this calculation can't show, and its size and heat depend on it.", "On Mn1 the Cr would change the volume by +0.5 Å³, has a moment of 2.95 μB, and has 10 Mn at 2.49 to 2.81 Å. On Mn3 it would change the volume by −0.1 Å³, has a moment of 3.17 μB, and has 11 Mn at 2.66 to 2.88 Å and 1 Tm at 3.12 Å. On Tm it would change the volume by −6.4 Å³, has a moment of 3.92 μB, and has 20 Mn at 3.01 to 3.50 Å.", "The remaining notes are on the crystal's structure and ground state.", "The crystal's relaxation began in space group I4/mmm with 13 atoms in the primitive cell, and didn't keep that symmetry.", "The magnetic order is undecided, since the runs disagree on how the lowest states rank.", "Against the structure on which the magnetic orders were first compared, the lowest one's relaxation strains the crystal by up to 1.9% and shifts atoms by up to 0.18 Å."]}, "run_times": {"this_property": ["Choice of a supercell: 2 s on 16 vCPUs (AMD EPYC).", "Our DFT code, r²SCAN single point, 15 runs (spin-polarised): from 56 s (52 atoms, 3×3×3 k-mesh) to 21 min (52 atoms, 192 k-points) on 16 vCPUs, summing to 85 min.", "Our DFT code, r²SCAN relaxation in a fixed cell, 13 runs (52 atoms, 3×3×3 k-mesh, spin-polarised): from 72 s (4 steps) to 12 min (7 steps) on 16 vCPUs, summing to 69 min.", "Together these used 41 vCPU-hours.", "Its runs, timed or not, include those on the perfect crystal, but not any shared ones behind its elements' energies and its competing phases."]}}